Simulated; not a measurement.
{"series": "W(CH3C(CH2)(CH3)N)((CH3)3CN)* → W((CH3)3CN)* + CH3C(CH2)(CH3)N*, on the clean faces of conductors", "what_changes": "the face", "about": "These values are gathered from the members' own records, and the series may have further members that aren't given here. A pair of members is compared in the methods that have both. The methods disagree on it if two put it in opposite orders, each by more than any stated margin, and it's otherwise too close to tell if one is within that margin. Signs are counted likewise. A percentage is null where the mean size is within the margin. Agreement between methods doesn't show that they're right.", "quantities": [{"quantity": "the reaction's energy, in eV", "methods_and_checks": ["Plane-wave PAW DFT. rev-vdW-DF2 made the structures and vibrations, from starts that learned potentials proposed, and r²SCAN+rVV10, optB88-vdW and RPBE are single points on those structures. optB88-vdW is close kin to rev-vdW-DF2, so their agreement shows little, and RPBE has no dispersion, so it binds large fragments too weakly. A star marks what is adsorbed. Each fragment is alone in its cell on a clean face, where a film that grows is crowded and rough. Energies are electronic, with no zero-point energy unless they say so. Against 9 binding energies of H, O and small molecules on Ru, Rh and Ir, derived from measurements, the mean absolute error was 0.33 eV (29% of the mean size) in rev-vdW-DF2, 0.49 (43%) in r²SCAN+rVV10, 0.33 (29%) in optB88-vdW and 0.29 (25%) in RPBE. In rev-vdW-DF2, all of them were too strong. RPBE's error is mostly that of NH₃ and two alkanes, which it binds too weakly or not at all. In rev-vdW-DF2, 7 differences between them of over 0.2 eV (0.61 on average) were 25% off, and 100% had the right sign. So rev-vdW-DF2 missed our pass mark (0.2 eV and 25%, with differences under 50% off and 85% right in sign). Trends between faces are barely tested. No measured case had a halogen, a precursor or a large ligand, or was on Mo or a compound. In all 26 whole reactions that were checked against tabulated enthalpies (of metal halides, carbonyls and RuO₄), all four methods put the way from the gaseous precursor to the film too far uphill, by a mean 1.6 to 1.9 eV a molecule (47% to 57% of the mean size). Their spread doesn't show this error, and how it's shared among the steps is unknown."], "members": [{"member": "W(110)", "note": "W(CH3C(CH2)(CH3)N)((CH3)3CN)* has a ligand that touches its W only by another atom than the usual N, which is 3.41 Å away. W((CH3)3CN)* has a ligand that touches its W only by another atom than the usual N, which is 3.53 Å away. W((CH3)3CN)* is 0.68 eV higher in rev-vdW-DF2 in the lowest pose found with no bond past the usual limit.", "rev-vdW-DF2": -0.15, "r²SCAN+rVV10": -0.23, "optB88-vdW": -0.17, "RPBE": -0.37}, {"member": "tetragonal WSi₂(112)", "rev-vdW-DF2": 0.2, "r²SCAN+rVV10": 0.21, "optB88-vdW": 0.23, "RPBE": -0.01}], "agreement": {"margin": 0.05, "all methods but RPBE": {"on_each_member's_sign": {"agree": 2, "disagree": 0}, "on_each_pair's_order": {"agree": 1, "disagree": 0}}, "all methods": {"on_each_member's_sign": {"agree": 1, "disagree": 0, "too_close_to_tell": 1}, "on_each_pair's_order": {"agree": 1, "disagree": 0}}, "r²SCAN+rVV10 against rev-vdW-DF2": {"on_each_member's_sign": {"agree": 2, "disagree": 0}, "on_each_pair's_order": {"agree": 1, "disagree": 0}, "mean_difference": -0.035, "mean_absolute_difference_as_percent_of_the_mean_size": 25.7, "mean_absolute_difference_in_changes_between_members_as_percent_of_their_mean_size": 25.7}, "optB88-vdW against rev-vdW-DF2": {"on_each_member's_sign": {"agree": 2, "disagree": 0}, "on_each_pair's_order": {"agree": 1, "disagree": 0}, "mean_difference": 0.005, "mean_absolute_difference_as_percent_of_the_mean_size": 14.3, "mean_absolute_difference_in_changes_between_members_as_percent_of_their_mean_size": 14.3}, "RPBE against rev-vdW-DF2": {"on_each_member's_sign": {"agree": 1, "disagree": 0, "too_close_to_tell": 1}, "on_each_pair's_order": {"agree": 1, "disagree": 0}, "mean_difference": -0.215, "mean_absolute_difference_as_percent_of_the_mean_size": 122.9, "mean_absolute_difference_in_changes_between_members_as_percent_of_their_mean_size": 2.9}}}, {"quantity": "the barrier, as the rise from the reactants to the highest of them, the top and the products, in eV", "methods_and_checks": ["Plane-wave PAW DFT. rev-vdW-DF2 made the structures and vibrations, from starts that learned potentials proposed, and r²SCAN+rVV10, optB88-vdW and RPBE are single points on those structures. optB88-vdW is close kin to rev-vdW-DF2, so their agreement shows little, and RPBE has no dispersion, so it binds large fragments too weakly. A star marks what is adsorbed. Each fragment is alone in its cell on a clean face, where a film that grows is crowded and rough. Energies are electronic, with no zero-point energy unless they say so. Against 15 barriers of small molecules on Ru, Rh, Ir and NiAl, derived from measurements (three are those of functionals that match molecular beams, one of them RPBE), the mean absolute error was 0.41 eV (46% of the mean size) in rev-vdW-DF2, 0.50 (55%) in r²SCAN+rVV10, 0.35 (39%) in optB88-vdW and 0.16 (18%) in RPBE. On average rev-vdW-DF2 put the 7 from the gas 0.56 eV (77%) too low, the 5 splittings on the surface 0.29 eV (31%) too low and the 3 recombinations 0.28 eV (22%) too high. In rev-vdW-DF2, 29 differences between them of over 0.2 eV (0.87 on average) were 58% off, and 86% had the right sign. So rev-vdW-DF2 missed our pass mark (0.2 eV and 25%, with differences under 50% off and 85% right in sign). RPBE met it. Trends between faces are barely tested. No measured case had a halogen, a precursor or a large ligand, or was on Mo or a silicide. In all 26 whole reactions that were checked against tabulated enthalpies (of metal halides, carbonyls and RuO₄), all four methods put the way from the gaseous precursor to the film too far uphill, by a mean 1.6 to 1.9 eV a molecule (47% to 57% of the mean size). Their spread doesn't show this error, and how it's shared among the steps is unknown."], "members": [{"member": "W(110)", "note": "W(CH3C(CH2)(CH3)N)((CH3)3CN)* has a ligand that touches its W only by another atom than the usual N, which is 3.41 Å away. W((CH3)3CN)* has a ligand that touches its W only by another atom than the usual N, which is 3.53 Å away. W((CH3)3CN)* is 0.68 eV higher in rev-vdW-DF2 in the lowest pose found with no bond past the usual limit.", "rev-vdW-DF2": 0.86, "r²SCAN+rVV10": 1.01, "optB88-vdW": 0.74, "RPBE": 0.4}, {"member": "tetragonal WSi₂(112)", "note": "On a rigid slab the saddle has no imaginary mode, so its lowest one is left out of the rates.", "rev-vdW-DF2": 1.7, "r²SCAN+rVV10": 1.74, "optB88-vdW": 1.69, "RPBE": 1.73}], "agreement": {"margin": 0.05, "all methods but RPBE": {"on_each_member's_sign": {"agree": 2, "disagree": 0}, "on_each_pair's_order": {"agree": 1, "disagree": 0}}, "all methods": {"on_each_member's_sign": {"agree": 2, "disagree": 0}, "on_each_pair's_order": {"agree": 1, "disagree": 0}}, "r²SCAN+rVV10 against rev-vdW-DF2": {"on_each_member's_sign": {"agree": 2, "disagree": 0}, "on_each_pair's_order": {"agree": 1, "disagree": 0}, "mean_difference": 0.095, "mean_absolute_difference_as_percent_of_the_mean_size": 7.4, "mean_absolute_difference_in_changes_between_members_as_percent_of_their_mean_size": 13.1}, "optB88-vdW against rev-vdW-DF2": {"on_each_member's_sign": {"agree": 2, "disagree": 0}, "on_each_pair's_order": {"agree": 1, "disagree": 0}, "mean_difference": -0.065, "mean_absolute_difference_as_percent_of_the_mean_size": 5.1, "mean_absolute_difference_in_changes_between_members_as_percent_of_their_mean_size": 13.1}, "RPBE against rev-vdW-DF2": {"on_each_member's_sign": {"agree": 2, "disagree": 0}, "on_each_pair's_order": {"agree": 1, "disagree": 0}, "mean_difference": -0.215, "mean_absolute_difference_as_percent_of_the_mean_size": 19.1, "mean_absolute_difference_in_changes_between_members_as_percent_of_their_mean_size": 58.3}}}]}